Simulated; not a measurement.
{"formula": "FeIr2Ge4", "space_group": "C2/m", "property": "electric field gradients and quadrupole couplings", "method": {"name": "r²SCAN", "program": "dft", "known_error": "These runs use the DFT code's usual PAW data, as the ground state did."}, "notes": ["The gradients are for atoms at rest. Vzz is the tensor's principal value of largest size. A coupling is the size of eQVzz/h, for the isotope's tabulated quadrupole moment Q (Stone, IAEA, INDC(NDS)-0833, 2021). A site's number counts its element's sites in the structure's order.", "Spin–orbit coupling is left out, which can move the gradients at and beside Ir. In our tests it moved some heavy elements' by next to nothing, and Bi's in Bi₂Se₃ by over half.", "The gradients are those of the magnetic state, whose order, uneven filling of the orbitals or slight distortion can give a site a gradient or an asymmetry that the structure's symmetry forbids. Where it makes a site's atoms differ, the largest is given. An NQR line leaves out the hyperfine field of that order, which would split it.", "The remaining notes are on the crystal's structure and ground state.", "r²SCAN puts the magnetic metals Cr, Fe and Co too low in energy beside many of their compounds, so one that has been made can seem unstable, most of all where that element is among its competing phases.", "r²SCAN can give a metal moments that are too large, or that the real one lacks, and can choose the wrong order."], "caution": "Some of these results are doubtful; see the notes after them.", "values": {"sites": {"Fe": {"Vzz_1e21_V_per_m2": -4.42, "asymmetry": 0.73}, "Ir": {"Vzz_1e21_V_per_m2": 14.6, "asymmetry": 0.38, "Vzz_axis": "along b", "isotope": "191Ir", "quadrupole_coupling_size_MHz": 288, "highest_NQR_line_MHz": 148}, "Ge1": {"Vzz_1e21_V_per_m2": -12.3, "asymmetry": 0.97, "isotope": "73Ge", "quadrupole_coupling_size_MHz": 58.1, "highest_NQR_line_MHz": 8.9}, "Ge2": {"Vzz_1e21_V_per_m2": 14.5, "asymmetry": 0.65, "isotope": "73Ge", "quadrupole_coupling_size_MHz": 68.6, "highest_NQR_line_MHz": 11.0}}}, "structure": {"cell": {"a": 11.752, "b": 3.648, "c": 6.171, "beta": 116.18}, "sites": [["Fe", "2a", 0, 0, 0], ["Ir", "4i", 0.2482, 0, 0.2989], ["Ge", "4i", 0.1569, 0, 0.8386], ["Ge", "4i", 0.4089, 0, 0.7098]], "relaxed_in": "r²SCAN", "starting_structure": "a calculated one from the Alexandria database"}, "ground_state": {"method": "r²SCAN", "program": "dft", "energy_above_hull_meV_per_atom": 110, "magnetic_order": "antiferromagnetic"}, "notes_on_the_results": {"notes": ["By Löwdin's projections in the DFT code, Ir's d orbitals hold 8.07 electrons, and dxy + dx²−y² − (dxz + dyz)/2 − dz² is −0.07, with z along the axis of Vzz. These counts move charge from anions to cations, so they compare only between sites with like neighbours, and to about 0.03 electron. A positive imbalance makes Vzz more positive, but uneven p orbitals, which aren't counted, often outweigh it.", "The gradient at Ir is less sure than the known error says.", "At Fe, Ge1 and Ge2, a coarser mesh of k-points may change the gradient by up to a quarter, or by 0.04 × 10²¹ V/m² where it is small.", "Where the asymmetry is near 1, Vzz's sign and axis say little.", "The remaining notes are on the crystal's structure and ground state.", "The crystal's relaxation moved far from the starting structure."]}, "run_times": {"this_property": ["r²SCAN single point with electric field gradients (14 atoms, 810 k-points, spin-polarised): 2.3 min on 16 vCPUs (Intel Xeon).", "r²SCAN single point with electric field gradients on a coarser k-mesh as a check (14 atoms, 392 k-points, spin-polarised): 43 s on 16 vCPUs (Intel Xeon).", "r²SCAN single point (14 atoms, 392 k-points, spin-polarised): 2.3 min on 16 vCPUs (Intel Xeon).", "Together these used 85 vCPU-minutes."]}}